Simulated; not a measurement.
{"formula": "Sr3Pa2PuP6", "space_group": "C2/m", "property": "Bader charges", "method": {"name": "r²SCAN+rVV10, with Bader's analysis of the density", "program": "our DFT code", "known_error": "In our tests on over 100 crystals, our DFT code's and VASP's mean charges of an element differed by 0.01 e in the median, and by about 0.3 e at most, in perchlorates, where our DFT code's match a calculation with all the electrons."}, "notes": ["A Bader charge is not an oxidation state: in a salt it's usually smaller, and in an alloy it also counts how the atoms share the space.", "Our own script averages the atoms' charges, and gives any maximum of the density on a bond between two like atoms of a non-metal or metalloid to those atoms.", "Electrons between the atoms, as in an electride, count as an atom's unless the density has a maximum there.", "The values leave out spin–orbit coupling.", "The remaining notes are on the crystal's structure and ground state.", "Few compounds of Pa have been made, so a missing competing phase is likelier than usual.", "A partly filled 5f shell has several states in r²SCAN, and a calculation can end in one that is up to 0.1 eV per atom above the lowest, with another gap and another ranking of the magnetic orders. In our tests, r²SCAN's volumes for metals with moments on plutonium ran from 6% too small to 10% too large.", "The ground state's moments on plutonium are the spins alone, without the orbital moments that spin–orbit coupling brings. The real moments on plutonium, and their order, may be quite different, and in many such metals they vanish.", "DFT can miss strong correlation in the 5f bands of protactinium and plutonium, so the real states at the Fermi level may be quite different.", "r²SCAN+rVV10 can give a metal moments that are too large, or that the real one lacks, and can choose the wrong order."], "values": {"mean_charges_e": {"Sr": 1.41, "Pa": 1.98, "Pu": 1.58, "P": -1.63}, "mean_basin_volumes_Å3": {"Sr": 19.2, "Pa": 20.8, "Pu": 21.5, "P": 31.2}}, "structure": {"cell": {"a": 7.176, "b": 12.435, "c": 7.311, "beta": 109.13}, "sites": [["Sr", "2a", 0, 0, 0], ["Sr", "4g", 0, 0.3355, 0], ["Pa", "4h", 0, 0.167, 0.5], ["Pu", "2d", 0, 0.5, 0.5], ["P", "4i", 0.2282, 0, 0.7169], ["P", "8j", 0.244, 0.3282, 0.717]], "relaxed_in": "r²SCAN+rVV10", "starting_structure": "a calculated one from the Alexandria database"}, "ground_state": {"method": "r²SCAN+rVV10", "program": "our DFT code", "energy_above_hull_meV_per_atom": 17, "magnetic_order": "ferromagnetic"}, "run_times": {"this_property": ["Our DFT code, r²SCAN+rVV10 single point with Bader charges (12 atoms, 320 k-points, spin-polarised): 4.1 min on 16 vCPUs (Intel Xeon)."]}}